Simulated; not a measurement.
{"formula": "Hf3Zr3In2", "space_group": "Pmmm", "property": "plasma frequency and Fermi velocity", "method": {"name": "r²SCAN", "program": "The DFT code and BoltzTraP2 26.3.1", "known_error": "In our tests on 28 metals, its plasma frequencies missed the measured ones by 13% in the median and were mostly too high, most of all in the magnets Fe and FeSn, at 1.7 and 2.6 times the measured."}, "notes": ["BoltzTraP2 interpolated the bands from 1331 irreducible k-points. The sums over the Fermi surface are at 300 K, without spin–orbit coupling. The plasma frequency is Drude's, unscreened. All electrons are taken to have one mean free path λ, which isn't calculated. Correlations that make electrons heavier are left out."], "values": {"plasma_frequency_eV": 3.39, "rms_fermi_velocity_1e5_m_per_s": 3.64, "resistivity_times_mean_free_path_1e-16_ohm_m2": 16.1, "lowest_plasma_frequency_eV": 3.25, "highest_plasma_frequency_eV": 3.51, "resistivity_times_mean_free_path_along_best_axis_1e-16_ohm_m2": 15.3, "resistivity_times_mean_free_path_along_worst_axis_1e-16_ohm_m2": 17.4}, "structure": {"cell": {"a": 4.442, "b": 4.45, "c": 8.862}, "sites": [["Hf", "1a", 0, 0, 0], ["Hf", "2s", 0.5, 0, 0.2481], ["Zr", "1c", 0, 0, 0.5], ["Zr", "1f", 0.5, 0.5, 0], ["Zr", "1h", 0.5, 0.5, 0.5], ["In", "2r", 0, 0.5, 0.2492]], "relaxed_in": "r²SCAN", "starting_structure": "a calculated one from the Alexandria database"}, "ground_state": {"method": "r²SCAN", "program": "dft", "energy_above_hull_meV_per_atom": 6, "magnetic_order": "none"}, "notes_on_the_results": {"notes": ["The plasma frequency is 3.51 eV along b, 3.42 along a and 3.25 along c, with a root mean square of 3.39. On their own k-mesh, these sums have 0.73 states per eV and atom at the Fermi level.", "The resistivity times λ is 15.3 × 10⁻¹⁶ Ω m² along b, 15.9 along a and 17.4 along c, with a harmonic mean of 16.1."]}, "run_times": {"this_property": ["r²SCAN single point with band energies (8 atoms, 280 k-points, bands at 92 k-points): 22 s on 4 vCPUs (AMD EPYC).", "r²SCAN single point with band energies, 6 runs (8 atoms, 280 k-points): from 12 s (bands at 216 k-points) to 38 s (bands at 1,331 k-points) on 16 vCPUs (AMD EPYC), summing to 2.1 min.", "BoltzTraP2, band interpolation and Boltzmann transport, 4 runs (8 atoms, 7 bands): from 3 s (92 irreducible k-points) to 11 s (1,331 irreducible k-points) on 4 vCPUs (Intel Xeon), summing to 22 s.", "Together these used 36 vCPU-minutes."]}}